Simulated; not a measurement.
{"formula": "Cu2GeTe2Se", "space_group": "Imm2", "property": "optical response and colour of a metal", "method": {"name": "r²SCAN+rVV10", "program": "dft", "known_error": "In our tests on 21 metals, its reflectance near 633 nm missed the measured one by 4 percentage points in the median, but by 19 to 28 in copper, TiN and AuAl₂, and in an earlier test by 38 in VN."}, "notes": ["The spectrum is that of independent particles, without local fields or spin–orbit coupling. The free electrons' damping isn't calculated, but taken as 0.1 eV. The transitions between bands are smeared by 0.1 eV, and their lifetimes, which would smooth peaks and dips, are left out.", "A reflectance is a flat surface's at normal incidence, and the colour is that of its mirror reflection in daylight. They and ε are means over polarisations. The film is free-standing and has that mean ε, and the sunlight is AM1.5G. The sphere is far smaller than the wavelength, and a value for a range is a mean over photon energy. The dip is the lowest clear local minimum from 390 to 750 nm, and its place is only rough.", "r²SCAN+rVV10 puts the filled d bands of Cu too high, so any transitions from them begin too low, in a true metal by some tenths of an eV.", "The lowest plasmon is taken as the first energy at which ε₁ rises through zero with an ε₂ under 2, or under 5 if that zero is sharp. The strongest peak of energy loss can lie far higher. Over 8 eV ε₁ often grazes zero, so the plasmon can be many eV wide, and another zero could have counted. Its energy hasn't been tested against measurement.", "The remaining notes are on the crystal's structure and ground state.", "r²SCAN+rVV10 puts Cu's and Ag's filled d levels too high, so such a compound's gap is typically 0.6 to 1.1 eV too narrow, and can close."], "structure": {"cell": {"a": 4.221, "b": 12.36, "c": 5.664}, "sites": [["Cu", "4d", 0, 0.3411, 0], ["Ge", "2a", 0, 0, 0.013], ["Te", "4d", 0, 0.1711, 0.7449], ["Se", "2b", 0, 0.5, 0.7599]], "relaxed_in": "r²SCAN+rVV10", "starting_structure": "a calculated one from the Open Quantum Materials Database"}, "values": {"unscreened_plasma_energy_of_free_electrons_eV": 1.83, "least_unscreened_plasma_energy_over_polarisations_eV": 1.57, "polarisation_of_plasmon_and_onset": "along a", "lowest_plasmon_eV": 16.57, "interband_onset_eV": null, "reflectance_percent": {"450 nm": 33, "550 nm": 27, "633 nm": 28, "650 nm": 29}, "permittivity_at_633_nm": {"ε1": 5.2, "ε2": 5.5}, "dip_in_reflectance": {"wavelength_nm": 570, "reflectance_percent": 26}, "interband_ε2": {"0.5 eV": 20, "0.75 eV": 13, "1 eV": 12, "1.25 eV": 12, "1.5 eV": 8.8, "2 eV": 5.2, "3 eV": 7.9, "5 eV": 8.3}, "colour_CIELAB": {"L*": 60, "a*": 1, "b*": -7, "C*": 7}, "sunlight_absorbed_by_an_opaque_piece_percent": 65, "daylight_through_a_10_nm_film_percent": 56, "width_of_hyperbolic_range_eV": 0.0, "absorption_of_a_small_sphere_in_water_um2_per_um3": {"400 to 700 nm": 11, "700 to 1350 nm": 8.0}, "mean_interband_ε2_from_800_to_2500_nm": 13}, "ground_state": {"method": "r²SCAN+rVV10", "program": "dft", "energy_above_hull_meV_per_atom": 30, "magnetic_order": "none"}, "notes_on_the_results": {"notes": ["The free electrons' plasma energy is 1.83 eV (2.2 along a, 1.6 along b and 1.6 along c). The plasmon is given for light polarised along a, where the crystal conducts best. That polarisation's ε₁ first rises through zero at 0.94 eV, but with an ε₂ of 13 that is too damped to count as a plasmon. The lowest zero that is sharp, or has little loss, is the plasmon at 16.57 eV.", "Up to 8 eV, the mean ε₂ of the transitions between bands has a local peak of 10 at 3.7 eV. For light polarised along a, the ε₂ of the transitions between bands is already over 1 at 0.3 eV, the lowest energy that is looked at, so no onset is given. A clear window, in which it stays under 1 just above the plasmon, is looked for only where the plasmon lies under 5 eV.", "At 633 nm, depending on the polarisation, it reflects 32% along a, 29% along b and 24% along c, a contrast of 8 points.", "Between 0.5 and 5 eV, a small sphere of it in water absorbs with its most prominent peak at 1.88 eV, where its cross-section for each volume is 12 μm² per μm³ and ε is 0.63 + 7.4i for the polarisation that absorbs most. By 5 eV that cross-section has risen further, to 49. The sphere's plasmon needs ε₁ near −3.5 and a small ε₂.", "From 0.38 eV to 0.94 eV, ε₁ is negative for one polarisation and positive for another, and that is the widest of several such stretches. But to count as hyperbolic it has to be larger in size than ε₂ in both, and no such range is 0.05 eV wide. Within that stretch it comes nearest at 0.72 eV, where ε is −9.5 + 22i along a, 8.4 + 9.9i along b and 7.1 + 12i along c."]}, "run_times": {"this_property": ["r²SCAN+rVV10 single point with independent-particle optics (6 atoms, 432 k-points, 42 empty bands): 31 min on 4 vCPUs (AMD EPYC)."]}}